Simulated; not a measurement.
{"series": "In adatoms on faces of Fe", "what_changes": "the face", "about": "These values are gathered from the members' own records, and the series may have further members that aren't given here. A pair of members is compared in the methods that have both. The methods disagree on it if two put it in opposite orders, each by more than any stated margin, and it's otherwise too close to tell if one is within that margin. Signs are counted likewise. A percentage is null where the mean size is within the margin. Agreement between methods doesn't show that they're right.", "quantities": [{"quantity": "barrier for hopping, in the easiest direction, in eV", "methods_and_checks": ["Plane-wave PAW in the DFT code. Sites and paths were searched on a learned potential that was corrected to each member's first method, and were converged in every semilocal one, while any hybrid's values are single points. A barrier for hopping is the highest saddle on the lowest route that was found from the adatom's lowest site to a copy of it, less that site's energy. On flat faces, mostly of metals, r²SCAN+rVV10's barriers have a median error of 26% against 87 measurements, which misses our mark of 20%."], "members": [{"member": "Fe(100)", "RPBE": 0.318, "r²SCAN+rVV10": 0.527}, {"member": "Fe(110)", "RPBE": 0.068, "r²SCAN+rVV10": 0.09}], "agreement": {"margin": 0.02, "r²SCAN+rVV10 against RPBE": {"on_each_member's_sign": {"agree": 2, "disagree": 0}, "on_each_pair's_order": {"agree": 1, "disagree": 0}, "mean_difference": 0.116, "mean_absolute_difference_as_percent_of_the_mean_size": 59.8, "mean_absolute_difference_in_changes_between_members_as_percent_of_their_mean_size": 74.8}}}, {"quantity": "adsorption energy, in eV", "methods_and_checks": ["Plane-wave PAW in the DFT code. Sites and paths were searched on a learned potential that was corrected to each member's first method, and were converged in every semilocal one, while any hybrid's values are single points. An adsorption energy is from the clean slab and the free atom, and is negative where the atom binds. Against 26 measured adsorption energies of metal atoms, nearly all on metals, r²SCAN+rVV10's median error is 26% (0.53 eV; always guessing the measured median gives 15%), and it binds too strongly in 21. That misses our mark of 10%."], "members": [{"member": "Fe(100)", "RPBE": -2.323, "r²SCAN+rVV10": -3.052}, {"member": "Fe(110)", "RPBE": -2.689, "r²SCAN+rVV10": -3.443}], "agreement": {"margin": 0.02, "r²SCAN+rVV10 against RPBE": {"on_each_member's_sign": {"agree": 2, "disagree": 0}, "on_each_pair's_order": {"agree": 1, "disagree": 0}, "mean_difference": -0.742, "mean_absolute_difference_as_percent_of_the_mean_size": 29.6, "mean_absolute_difference_in_changes_between_members_as_percent_of_their_mean_size": 6.8}}}]}